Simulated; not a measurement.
{"compound": "Mn(C5H5)(C3H2F2)(CO)2", "formula": "C10H7F2MnO2", "g_per_mol": 252.1, "ligands_with_charges_guessed_from_their_bond_lengths": {"C5H5": "c1cc[cH-]c1, bound by 5 C", "C3H2F2": "C=C=C(F)F, bound by 2 C", "CO": "[C-]#[O+], bound by 1 C"}, "crystal": "The start is a measured structure (at 113 K, Lentz and Willemsen, 1999, doi:10.1021/om9904798; COD 4077820). As it's used here, it's in P-1 and is made of molecules, with 2 C10H7F2MnO2 in a primitive cell.", "method": "Plane-wave PAW DFT in VASP 6.6.1, at 520 eV, without spin–orbit coupling. rev-vdW-DF2 relaxed the crystal, with its cell and in its starting symmetry unless a mode at Γ proved clearly unstable, and the free molecule. r²SCAN-D4, r²SCAN+rVV10 and, in all but the dearest crystals, PBE0-D4 are single points on those structures. The compound is taken to stay this crystal and to evaporate whole: melting, other crystal forms, the loss of a ligand and decomposition weren't calculated, so a value doesn't show that it can be sublimed. Each molecule is in a cube that keeps it over 9 Å from its images, with a dipole correction. The crystal's k-mesh is 3×2×2 for its energies, in a primitive cell of 6.7×8.1×9.1 Å. PBE0's exact exchange is cut off at 7 Å in both phases. No larger or smaller molecule was tried in the vapour. Every method shares rev-vdW-DF2's harmonic vibrations. The crystal has no thermal expansion or disorder, which overstates the entropy of sublimation and the pressure. The gas is ideal, with one conformer and any mirror image. Above its melting point the real pressure is the liquid's, which is lower. The vibrations come from finite differences, of 0.007 Å in the gas and 0.007 Å in the crystal, in a cell of 132 atoms at one k-point, with Phonopy and no dipole–dipole correction. Imaginary modes count as real, and none as under 8 cm⁻¹. By our own approximation, each group that can turn has a weak further spring, so that its entropy tends to a free rotor's and doesn't grow without limit.", "known_errors": ["In a check against measurements, rev-vdW-DF2 met our marks for enthalpies and temperatures, but missed our mark for changes between like compounds. They're mostly halides, carbonyls, cyclopentadienyls and β-diketonates, with no amide or alkoxide. Some vibrations, single points and gases' shapes were redone after its first scores.", "On 69 measured crystals the enthalpy's mean error was 13% in rev-vdW-DF2, 13% in r²SCAN-D4, 19% in r²SCAN+rVV10 and 11% in PBE0-D4, with biases of +8%, +3%, +17% and +3%. Part of that is the measurements', as two of one compound differ by 13% on average, in the 39 that have several. In rev-vdW-DF2 the change between 92 like pairs was off by 14 kJ/mol (81% of its mean size), with the right sign in 40 of the 53 changes of 10 kJ/mol or more.", "On 29, the kelvins at which a measured pressure is reached were off by 8%, 12%, 8% and 12%, in that order of methods, and the pressures by a mean 1.0, 1.6, 1.0 and 1.7 powers of ten. For the 16 metal-organics, hypothetical packings included, log10 of the calculated pressure over the measured one averaged +1.2, +1.9, +0.1 and +2.4, and 9 M(acac)3's entropies of sublimation were 12 to 20% too high, which r²SCAN+rVV10's high enthalpies offset.", "Hypothetical packings were off by 24% in 25 enthalpies and 15% in 6 temperatures, in rev-vdW-DF2. The worst temperature, ZrBr4's, was off by -44%.", "A second DFT program, our DFT code, repeated 44 early crystals' static energies on the same structures. It differed by a mean 1.5% in r²SCAN+rVV10, but was always lower in rev-vdW-DF2: by 4 to 7% for compounds with carbon, and by up to 18% for halides.", "In small crystals, 680 eV (six tested) or finer grids (five) moved the static energies by 0.6% at most. Another 3 Å on the least vacuum and the mesh's least repeat (eleven) moved them by up to 0.3%, or 2% in SbI3. A larger cell for the vibrations moved six crystals' entropies by up to 1.6%, and their lowest optical modes by up to 7%, but in 39 whose first cell had forces of over 0.04 eV/Å it moved the entropy by up to 6%, and in 17 of those a low mode by 10 to 58%. ", "For a random 30 early molecules of over 35 atoms, a longer search of the gas's shapes, from another seed, gained at most 0.6 kJ/mol (0.3% of the static energy). "], "spin": {"net_unpaired_electrons": "0", "about": "No other spin of the crystal's own molecule was calculated."}, "sublimation": [{"change": "Mn(C5H5)(C3H2F2)(CO)2, crystal → Mn(C5H5)(C3H2F2)(CO)2, gas", "static_energy_kJ_per_mol": {"rev-vdW-DF2": 92.5, "r²SCAN-D4": 87.5, "r²SCAN+rVV10": 101.3, "PBE0-D4": 80.0, "range": "21.3 kJ/mol, 24% of their mean size"}, "enthalpy_at_298_K_kJ_per_mol": {"rev-vdW-DF2": 87.4, "r²SCAN-D4": 82.4, "r²SCAN+rVV10": 96.3, "PBE0-D4": 74.9, "range": "21.4 kJ/mol, 25% of their mean size"}, "entropy_at_298_K_and_1_bar_J_per_mol_K": 208, "zero_point_change_kJ_per_mol": -2.7}], "vapour_pressure_over_the_crystal": {"°C": [0, 25, 50, 100], "log10_Pa": {"r²SCAN-D4": [0.1, 1.4, 2.5, 4.3], "r²SCAN+rVV10": [-2.6, -1.0, 0.3, 2.4], "PBE0-D4": [1.5, 2.7, 3.8, 5.4]}, "K_at_which_it_is_133_Pa_(1_Torr)": {"rev-vdW-DF2": 333, "r²SCAN-D4": 313, "r²SCAN+rVV10": 367, "PBE0-D4": 285, "range": "82 K, 25% of their mean size"}}, "parts_of_the_first_static_energy_kJ_per_mol": {"parting_the_rigid_molecules_in_rev-vdW-DF2": 96.3, "their_relaxing_in_the_gas_in_rev-vdW-DF2": -3.8, "the_D4_term_of_r²SCAN-D4": 48.0, "the_D4_term_of_PBE0-D4": 80.6}, "in_rev-vdW-DF2": {"mean_bonds_Å": {"measured": {"Mn–C": 2.04}, "relaxed_crystal": {"Mn–C": 2.044}, "gas": {"Mn–C": 2.042}}, "crystal": {"density_g_per_cm3": 1.785, "short_contacts_between_molecules_Å": {"F···H": 2.37, "F···C": 3.0, "O···H": 2.48, "Mn···F": 4.15}, "lowest_optical_modes_at_Γ_cm-1": "34 35 45 46 47 52 58 61 66 72 74 86", "space_group": "P-1", "hall_symbol": "-P 1", "cell_Å_and_degrees": [6.669, 8.064, 9.062, 89.75, 83.302, 75.737], "fractional_sites": "Mn 0.2773 0.6938 0.7358; F 0.4220 0.8038 0.1738; F 0.6182 0.8354 0.9680; O 0.1992 0.3551 0.6906; O 0.7286 0.5418 0.6972; C 0.2309 0.4892 0.7107; C 0.5480 0.5996 0.7141; C 0.4460 0.7829 0.0234; C 0.3229 0.7257 0.9454; C 0.1522 0.6530 0.9557; C 0.2913 0.8144 0.5267; C 0.3121 0.9292 0.6411; C 0.0921 0.7787 0.5579; C 0.1249 0.9635 0.7418; C 0.9891 0.8709 0.6909; H 0.1719 0.5211 0.9928; H 0.9925 0.7322 0.9780; H 0.4073 0.7624 0.4334; H 0.4459 0.9813 0.6507; H 0.0298 0.6954 0.4917; H 0.0935 0.0449 0.8415; H 0.8356 0.8680 0.7448"}, "gas": {"Mn(C5H5)(C3H2F2)(CO)2": {"search": "The learned potential OrbMol-v2 relaxed 32 shaken starts, with any groups turned, and no other isomer tried. DFT relaxed the shape that it has in the crystal's start, and the potential's lowest. They ended within 0.3 kJ/mol. One ring was then turned halfway to its next atom and it was relaxed again, which gained under 0.3 kJ/mol, if anything.", "ligand_atoms_at_bonding_distance": "Mn has 9 C", "dipole_D": 4.48, "symmetry_within_0.3_Å": {"symmetry_number": 1, "is_chiral": true}, "lowest_modes_cm-1": "27 46 72 91 100 109 128 174 212 255 288 357", "structure_Å": "Mn -0.399 0.346 -0.362; F 2.609 -2.495 0.921; F 1.458 -1.215 2.292; O 0.239 1.984 -2.721; O 1.341 2.093 1.235; C 0.001 1.329 -1.783; C 0.664 1.394 0.591; C 1.671 -1.522 0.991; C 1.049 -0.976 -0.025; C 0.901 -0.971 -1.414; C -2.442 0.357 -0.983; C -2.275 1.158 0.191; C -2.087 -0.984 -0.663; C -1.809 0.298 1.235; C -1.693 -1.019 0.706; H 1.661 -0.502 -2.045; H 0.346 -1.773 -1.912; H -2.781 0.712 -1.953; H -2.466 2.224 0.274; H -2.095 -1.828 -1.348; H -1.571 0.596 2.254; H -1.342 -1.893 1.248"}}}, "run_times": ["r²SCAN single point on a molecule, to choose its spin, in VASP (22 atoms): 48 s on 16 vCPUs (AMD EPYC).", "rev-vdW-DF2 relaxation of a crystal and its cell in VASP (44 atoms): 646 s on 16 vCPUs (AMD EPYC).", "rev-vdW-DF2 force constants of a crystal by finite differences in VASP, 2 runs (132 atoms): 6,375 to 8,455 s each on 16 vCPUs (AMD EPYC).", "phonons and free energies from the force constants, in Phonopy (44 atoms): 4 s on 4 vCPUs (AMD EPYC).", "single points on a crystal, up to r²SCAN+rVV10, in VASP (44 atoms): 213 s on 16 vCPUs (Intel Xeon).", "single points on a crystal, up to PBE0, in VASP (44 atoms): 2,558 s on 16 vCPUs (Intel Xeon).", "rev-vdW-DF2 single point on a molecule in its crystal's shape, in VASP (22 atoms): 106 s on 16 vCPUs (AMD EPYC).", "a search of a molecule's shapes, with the learned potential OrbMol-v2 (22 atoms): 53 s on 8 vCPUs (Intel Xeon).", "rev-vdW-DF2 relaxation of a molecule in VASP, 3 runs (22 atoms): 609 to 945 s each on 16 vCPUs (AMD EPYC, Intel Xeon).", "rev-vdW-DF2 force constants of a molecule by finite differences in VASP, 2 runs (22 atoms): 2,023 to 2,057 s each on 16 vCPUs (Intel Xeon).", "single points on a molecule, up to r²SCAN+rVV10, in VASP (22 atoms): 209 s on 16 vCPUs (Intel Xeon).", "single points on a molecule, up to PBE0, in VASP (22 atoms): 181 s on 16 vCPUs (AMD EPYC)."]}